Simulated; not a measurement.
{"formula": "Y2MgAg4Al3", "space_group": "P-4m2", "property": "plasma frequency and Fermi velocity", "method": {"name": "r²SCAN", "program": "The DFT code and BoltzTraP2 26.3.1", "known_error": "In our tests on 28 metals, its plasma frequencies missed the measured ones by 13% in the median and were mostly too high, most of all in the magnets Fe and FeSn, at 1.7 and 2.6 times the measured."}, "notes": ["BoltzTraP2 interpolated the bands from 1632 irreducible k-points. The sums over the Fermi surface are at 300 K, without spin–orbit coupling. The plasma frequency is Drude's, unscreened. All electrons are taken to have one mean free path λ, which isn't calculated. Correlations that make electrons heavier are left out."], "values": {"plasma_frequency_eV": 5.31, "rms_fermi_velocity_1e5_m_per_s": 5.94, "resistivity_times_mean_free_path_1e-16_ohm_m2": 10.9, "lowest_plasma_frequency_eV": 4.65, "highest_plasma_frequency_eV": 5.61, "resistivity_times_mean_free_path_along_best_axis_1e-16_ohm_m2": 9.51, "resistivity_times_mean_free_path_along_worst_axis_1e-16_ohm_m2": 15.7}, "structure": {"cell": {"a": 4.298, "c": 11.047}, "sites": [["Y", "2g", 0, 0.5, 0.2596], ["Mg", "1a", 0, 0, 0], ["Ag", "1c", 0.5, 0.5, 0.5], ["Ag", "1d", 0, 0, 0.5], ["Ag", "2g", 0, 0.5, 0.8571], ["Al", "1b", 0.5, 0.5, 0], ["Al", "2g", 0, 0.5, 0.6316]], "relaxed_in": "r²SCAN", "starting_structure": "a calculated one from the Alexandria database"}, "ground_state": {"method": "r²SCAN", "program": "dft", "energy_above_hull_meV_per_atom": 98, "magnetic_order": "none"}, "notes_on_the_results": {"notes": ["The plasma frequency is 5.61 eV in the ab plane and 4.65 along c, with a root mean square of 5.31. On their own k-mesh, these sums have 0.62 states per eV and atom at the Fermi level.", "The resistivity times λ is 9.51 × 10⁻¹⁶ Ω m² in the ab plane and 15.7 along c, with a harmonic mean of 10.9."]}, "run_times": {"this_property": ["r²SCAN single point with band energies (10 atoms, 256 k-points, bands at 50 k-points): 50 s on 4 vCPUs (Intel Xeon).", "r²SCAN single point with band energies, 9 runs (10 atoms, 256 k-points): from 14 s (bands at 252 k-points) to 37 s (bands at 816 k-points) on 16 vCPUs, summing to 3.6 min.", "BoltzTraP2, band interpolation and Boltzmann transport, 5 runs (10 atoms): from 9 s (9 bands, 50 irreducible k-points) to 29 s (10 bands, 1,632 irreducible k-points) on 4 vCPUs (AMD EPYC), summing to 73 s.", "Together these used 66 vCPU-minutes."]}}